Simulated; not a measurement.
{"formula": "Li3In2(PO4)3", "space_group": "P2_1/c", "property": "relaxed structure and formation energy", "method": {"name": "r²SCAN", "program": "dft", "known_error": "On oxides and halides in our tests, it missed measured formation enthalpies by 0.07 eV per atom and volumes by 1% on average. Its competing phases and elements may have used any of our builds. Put on one zero, their energies agreed within 0.13 meV per atom in nine of ten, but about one magnetic run in fifty ended in another state."}, "notes": ["A learned potential took the relaxation's first steps, and DFT finished it. No distortion of lower symmetry was looked for, except any that an order of spins or orbitals brings, so the crystal may be unstable against one.", "The hull is built from a list of measured and predicted phases of these elements, in the same method. Most of those were relaxed by a learned potential and then loosely by DFT, which in a few left the potential's cell as it was.", "A label such as Li1 counts that element's sites, in the structure's order.", "The formation energy is relative to bcc Li, tetragonal In, black P (measured enthalpies usually start from red P or else from white P, which lies higher) and O₂ molecules.", "The gap in r²SCAN is typically 20 to 30% too narrow, by our tests."], "structure": {"cell": {"a": 8.57, "b": 8.913, "c": 14.941, "beta": 124.9}, "sites": [["Li", "4e", 0.0016, 0.2172, 0.18], ["Li", "4e", 0.2846, 0.0112, 0.8489], ["Li", "4e", 0.3989, 0.0846, 0.3152], ["In", "4e", 0.1371, 0.037, 0.3966], ["In", "4e", 0.3392, 0.0308, 0.1021], ["P", "4e", 0.0369, 0.609, 0.6537], ["P", "4e", 0.268, 0.1218, 0.6579], ["P", "4e", 0.4455, 0.7475, 0.4911], ["O", "4e", 0.0183, 0.7373, 0.194], ["O", "4e", 0.1342, 0.0047, 0.2499], ["O", "4e", 0.1364, 0.0773, 0.6952], ["O", "4e", 0.1437, 0.6163, 0.6005], ["O", "4e", 0.1611, 0.1012, 0.5358], ["O", "4e", 0.1668, 0.045, 0.9273], ["O", "4e", 0.2434, 0.6889, 0.9393], ["O", "4e", 0.3014, 0.208, 0.1835], ["O", "4e", 0.4062, 0.1281, 0.448], ["O", "4e", 0.4511, 0.0292, 0.7213], ["O", "4e", 0.4517, 0.6705, 0.4013], ["O", "4e", 0.4915, 0.6356, 0.582]], "relaxed_in": "r²SCAN", "before_relaxation": {"source": "a calculated one from the Materials Project", "space_group": "P2_1/c", "cell": {"a": 8.547, "b": 8.88, "c": 14.912, "beta": 124.96}, "sites": [["Li", "4e", 0.0014, 0.2183, 0.1802], ["Li", "4e", 0.2846, 0.0122, 0.849], ["Li", "4e", 0.399, 0.0859, 0.3147], ["In", "4e", 0.137, 0.038, 0.3964], ["In", "4e", 0.3397, 0.0313, 0.1023], ["P", "4e", 0.037, 0.6078, 0.6539], ["P", "4e", 0.2678, 0.1209, 0.6578], ["P", "4e", 0.4451, 0.7476, 0.4913], ["O", "4e", 0.0178, 0.7388, 0.1942], ["O", "4e", 0.134, 0.0063, 0.2498], ["O", "4e", 0.1366, 0.077, 0.6952], ["O", "4e", 0.1443, 0.6157, 0.6013], ["O", "4e", 0.1608, 0.1006, 0.5358], ["O", "4e", 0.1666, 0.0437, 0.9273], ["O", "4e", 0.243, 0.6887, 0.9391], ["O", "4e", 0.3021, 0.2089, 0.1836], ["O", "4e", 0.4066, 0.1281, 0.4481], ["O", "4e", 0.4505, 0.0278, 0.7209], ["O", "4e", 0.4512, 0.6697, 0.4019], ["O", "4e", 0.4916, 0.6365, 0.5826]]}}, "values": {"formation_energy_eV_per_atom": -2.381, "energy_above_hull_meV_per_atom": 7, "cohesive_energy_eV_per_atom": 5.07, "band_gap_eV": 4.68, "gap_is_direct": false, "least_direct_gap_eV": 4.78, "density_g_per_cm3": 3.8, "volume_Å3_per_atom": 11.7, "magnetic_order": "none", "dimensions_of_bonding": 3, "is_polar": false, "nearest_neighbours_Å": {"P–O": 1.51, "Li–O": 1.93, "In–O": 2.05}, "neighbours": {"Li1": "6 O (4 at 1.99 to 2.15 and 2 at 2.54 to 2.73 Å) [1 more O at 3.23 Å]", "Li2": "4 O at 1.93 to 2.00 Å [LiO₄, with angles of 89 to 122°]", "Li3": "5 O (4 at 1.94 to 2.02 and 1 at 2.79 Å) [2 more O at 3.20 to 3.29 Å]", "In1 and In2": "6 O at 2.05 to 2.25 Å [InO₆ octahedron, angles 78 to 115°]", "P1, P2 and P3": "4 O at 1.51 to 1.57 Å", "O1, O7, O9, O10 and O11": "1 P at 1.53 to 1.54 Å, 1 Li at 1.94 to 2.00 Å and 1 In at 2.13 to 2.25 Å", "O2 and O3": "1 P at 1.56 to 1.57 Å, 2 Li at 1.97 to 2.15 Å and 1 In at 2.18 to 2.20 Å", "O4 and O5": "1 P at 1.51 to 1.52 Å and 1 In at 2.05 to 2.12 Å (P–O–In 133 to 154°)", "O6, O8 and O12": "1 P at 1.54 to 1.56 Å, 2 Li (1 at 1.93 to 1.97 and 1 at 2.54 to 2.79 Å) and 1 In at 2.11 to 2.15 Å"}, "shortest_distances_of_other_pairs_Å": {"Li–P": 2.82, "Li–In": 2.89, "Li–Li": 3.02}, "lowest_mixture_of_other_formulas": [{"formula": "InPO4", "space_group": "Cmcm", "share_of_atoms": 0.6, "formation_energy_eV_per_atom": -2.253, "structure_is_from": "the Materials Project"}, {"formula": "Li3PO4", "space_group": "Pmn2_1", "share_of_atoms": 0.4, "formation_energy_eV_per_atom": -2.588, "structure_is_from": "the Materials Project"}], "energy_above_that_mixture_meV_per_atom": 7}, "measured": ["Measured: density 3.78 g/cm³ (β, monoclinic high-temperature modification, calculated from lattice parameters)."], "notes_on_the_results": {"notes": ["Through its 6 O, Li1 shares edges with 1 Li, 2 In and 2 P, and corners with 2 Li (Li–O–Li 78 to 109°), 2 In and 2 P. Through its 4 O, Li2 shares an edge with 1 In, and corners with 3 Li (Li–O–Li 78 to 109°), 2 In and 4 P. Through its 5 O, Li3 shares edges with 1 Li, 2 In and 1 P, and corners with 1 Li (Li–O–Li 108°), 1 In and 3 P. Through its 6 O, In1 shares edges with 3 Li, and corners with 1 Li and 6 P. Through its 6 O, In2 shares edges with 2 Li, and corners with 4 Li and 6 P. Through its 4 O, each P shares an edge with 1 Li, and corners with 3 Li and 4 In.", "Another structure of this formula, one from the Materials Project in space group R-3, lies 1 meV per atom above the crystal, which counts as a tie, and its volume is about 5% larger.", "The relaxed crystal is itself among the listed phases, one from the Materials Project, and the Materials Project or the COD lists a sample in its space group.", "No moments survive from a start with parallel spins.", "The band gap is indirect, from the zone-boundary point k = (0.5, 0.5, 0) to Γ. The least direct gap lies at Γ. Here k is in the reciprocal axes of the conventional cell."]}, "run_times": {"relaxation_and_ground_state": ["The learned potential PET-MAD, first guess at the structure, which DFT may not use (80 atoms): 17 s on 4 vCPUs (Intel Xeon).", "r²SCAN single point (80 atoms, 12 k-points, spin-polarised): 38 s on 4 vCPUs (Intel Xeon 6975P-C).", "r²SCAN single point (80 atoms, 48 k-points): 28 s on 16 vCPUs (AMD EPYC).", "r²SCAN relaxation (80 atoms, 12 k-points, 5 steps): 15 s on 16 vCPUs (AMD EPYC).", "r²SCAN single point with band energies (80 atoms, 12 k-points, bands at 49 k-points): 35 s on 16 vCPUs (AMD EPYC).", "r²SCAN single point with band energies (80 atoms, 12 k-points, bands at 25 k-points): 86 s on 4 vCPUs (Intel Xeon 6975P-C).", "Together these used 30 vCPU-minutes."]}}